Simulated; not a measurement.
{"formula": "Bi6GeSe10", "space_group": "R-3m", "property": "electric field gradients and quadrupole couplings", "method": {"name": "r²SCAN+rVV10", "program": "dft", "known_error": "In our tests on 74 crystals, 83 quadrupole couplings of various elements lay typically 10% from the measured ones, and within 25% four times in five, though small ones can be far off."}, "notes": ["The gradients are for atoms at rest. Vzz is the tensor's principal value of largest size. A coupling is the size of eQVzz/h, for the isotope's tabulated quadrupole moment Q (Stone, IAEA, INDC(NDS)-0833, 2021, and for Bi arXiv:2503.19488). A site's number counts its element's sites in the structure's order. The gradients are calculated with harder PAW data than usual, which can change the gradients at elements other than Bi by about a tenth.", "Spin–orbit coupling is left out, which can move the gradients at and beside Bi. In our tests it moved some heavy elements' by next to nothing, and Bi's in Bi₂Se₃ by over half.", "The remaining notes are on the crystal's structure and ground state.", "The ground state's band edges weren't searched for again with spin–orbit coupling, so its gap with that may be too wide. The ground state's two gaps alone don't show whether spin–orbit coupling has inverted the bands.", "Without spin–orbit coupling, the gap in r²SCAN+rVV10 of a compound of Pb, Bi or Po can be far wider than the real one, as it is in PbTe and Bi₂Te₃.", "With spin–orbit coupling a gap in r²SCAN+rVV10 is usually too narrow, unless the bands are inverted, so it needn't be nearer the real one than the gap without."], "values": {"sites": {"Ge": {"Vzz_1e21_V_per_m2": 0.31, "asymmetry": 0.0, "isotope": "73Ge", "quadrupole_coupling_size_MHz": 1.48, "highest_NQR_line_MHz": 0.246}, "Bi1": {"Vzz_1e21_V_per_m2": 1.61, "asymmetry": 0.0, "Vzz_axis": "along c", "isotope": "209Bi", "quadrupole_coupling_size_MHz": 16.5, "highest_NQR_line_MHz": 2.74}, "Bi2": {"Vzz_1e21_V_per_m2": -0.3, "asymmetry": 0.0, "Vzz_axis": "along c", "isotope": "209Bi", "quadrupole_coupling_size_MHz": 3.03, "highest_NQR_line_MHz": 0.505}, "Bi3": {"Vzz_1e21_V_per_m2": 1.61, "asymmetry": 0.0, "Vzz_axis": "along c", "isotope": "209Bi", "quadrupole_coupling_size_MHz": 16.5, "highest_NQR_line_MHz": 2.75}, "Se1": {"Vzz_1e21_V_per_m2": -2.97, "asymmetry": 0.0}, "Se2": {"Vzz_1e21_V_per_m2": 8.17, "asymmetry": 0.0}, "Se3": {"Vzz_1e21_V_per_m2": -2.73, "asymmetry": 0.0}, "Se4": {"Vzz_1e21_V_per_m2": 2.29, "asymmetry": 0.0}, "Se5": {"Vzz_1e21_V_per_m2": -2.71, "asymmetry": 0.0}}}, "structure": {"cell": {"a": 4.123, "c": 97.744}, "sites": [["Ge", "3a", 0, 0, 0], ["Bi", "6c", 0, 0, 0.2367], ["Bi", "6c", 0, 0, 0.2974], ["Bi", "6c", 0, 0, 0.4697], ["Se", "6c", 0, 0, 0.0519], ["Se", "6c", 0, 0, 0.1165], ["Se", "6c", 0, 0, 0.181], ["Se", "6c", 0, 0, 0.3492], ["Se", "6c", 0, 0, 0.4139]], "relaxed_in": "r²SCAN+rVV10", "starting_structure": "a guess, made by putting other elements into a known structure and scaling its cell"}, "ground_state": {"method": "r²SCAN+rVV10", "program": "dft", "energy_above_hull_meV_per_atom": 12, "magnetic_order": "none"}, "notes_on_the_results": {"notes": ["By Löwdin's projections, Bi1's p orbital along the axis of Vzz holds 0.78 electrons, and the two across it 0.78 each on average; Bi2's p orbital along the axis of Vzz holds 0.78 electrons, and the two across it 0.79 each on average; Bi3's p orbital along the axis of Vzz holds 0.78 electrons, and the two across it 0.78 each on average. These counts move charge from anions to cations, so they compare only between sites with like neighbours, and to about 0.03 electron. In our tests an imbalance of under 0.2 electron followed the gradient poorly."]}, "run_times": {"this_property": ["r²SCAN+rVV10 single point with electric field gradients (17 atoms, 100 k-points, 800 eV cutoff): 43 s on 16 vCPUs (AMD EPYC).", "r²SCAN+rVV10 single point (17 atoms, 100 k-points): 21 s on 16 vCPUs (AMD EPYC).", "Together these used 17 vCPU-minutes."]}}